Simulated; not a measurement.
{"formula": "Mn4InGaC2", "space_group": "P-6m2", "property": "plasma frequency and Fermi velocity", "method": {"name": "r²SCAN", "program": "The DFT code and BoltzTraP2 26.3.1", "known_error": "In our tests on 28 metals, its plasma frequencies missed the measured ones by 13% in the median and were mostly too high, most of all in the magnets Fe and FeSn, at 1.7 and 2.6 times the measured."}, "notes": ["BoltzTraP2 interpolated the bands from 720 irreducible k-points. The sums over the Fermi surface are at 300 K, without spin–orbit coupling. The plasma frequency is Drude's, unscreened. All electrons are taken to have one mean free path λ, which isn't calculated. Correlations that make electrons heavier are left out.", "These are the figures of the magnetic order that is given, and can change much with that order.", "The remaining notes are on the crystal's structure and ground state.", "r²SCAN can give a metal moments that are too large, or that the real one lacks, and can choose the wrong order."], "structure": {"cell": {"a": 2.962, "c": 12.745}, "sites": [["Mn", "2g", 0, 0, 0.3403], ["Mn", "2h", "1/3", "2/3", 0.1799], ["In", "1a", 0, 0, 0], ["Ga", "1d", "1/3", "2/3", 0.5], ["C", "2i", "2/3", "1/3", 0.2586]], "relaxed_in": "r²SCAN", "starting_structure": "a calculated one from the Open Quantum Materials Database"}, "values": {"plasma_frequency_eV": 2.31, "rms_fermi_velocity_1e5_m_per_s": 2.5, "resistivity_times_mean_free_path_1e-16_ohm_m2": 28.7, "lowest_plasma_frequency_eV": 1.38, "highest_plasma_frequency_eV": 2.65, "resistivity_times_mean_free_path_along_best_axis_1e-16_ohm_m2": 22.1, "resistivity_times_mean_free_path_along_worst_axis_1e-16_ohm_m2": 70.8}, "ground_state": {"method": "r²SCAN", "program": "dft", "energy_above_hull_meV_per_atom": 28, "magnetic_order": "antiferromagnetic"}, "notes_on_the_results": {"notes": ["The plasma frequency is 2.65 eV in the ab plane and 1.38 along c, with a root mean square of 2.31. On their own k-mesh, these sums have 0.39 states per eV and atom at the Fermi level.", "The resistivity times λ is 22.1 × 10⁻¹⁶ Ω m² in the ab plane and 70.8 along c, with a harmonic mean of 28.7."]}, "run_times": {"this_property": ["r²SCAN single point with band energies, 5 runs (8 atoms, 1,156 k-points, spin-polarised): from 16 s (bands at 111 k-points) to 28 s (bands at 720 k-points) on 16 vCPUs (AMD EPYC), summing to 1.8 min.", "BoltzTraP2, band interpolation and Boltzmann transport, 3 runs (8 atoms, 8 bands): from 7 s (111 irreducible k-points) to 9 s (720 irreducible k-points) on 4 vCPUs (Intel Xeon), summing to 23 s.", "Together these used 31 vCPU-minutes."]}}